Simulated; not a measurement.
{"film": "amorphous In–Ga oxide (In:Ga = 1:2)", "defect": "an oxygen vacancy", "method": "Plane-wave PAW DFT in VASP 6.6.1, with the potentials In_d, Ga_d_GW, Zn, O and H, at 450 eV, in a periodic amorphous cell of about 72 metal atoms, made self-consistent at the one k-point (¼, ¼, ¼). Each run begins with a rough one in PBEsol, which in a charged cell gives a BRMIX warning, as it starts from neutral atoms. Every run is a single point at a structure that r²SCAN relaxed in our DFT code, in a cell that a learned potential had quenched. A defect's structure is a minimum from a search about one site. It needn't be the lowest there, nor its charge the stable one. The cell has one defect for about 100 O, and a uniform background cancels any charge. Its O are matched to the perfect film's by the least movement, which also names any vacant site, and a distance from the defect is from the nearest of that site and its H. r²SCAN and LAK are meta-GGAs, and HSE06 is a screened hybrid. A shift is a core electron's binding energy, as XPS sees it, less its element's mean in the perfect cell. An initial-state shift has no hole, and is that of the depth of r²SCAN's 1s level, for the metals too. A shift with the hole comes from the cost in total energy of taking an electron from one atom's O 1s, In 3d, Ga 2p or Zn 2p shell and out of the cell, while the valence electrons relax, without spin, and the atoms and the other core electrons are held. That cost less the 1s level's depth is set against its mean over eight O, or two atoms of that metal, drawn at random from the perfect cell, and the difference is added to the initial-state shift. A defect's cell is aligned with the perfect one on the levels of the half of the atoms that lie furthest from the defect. The atoms described are any hydroxyl's O, the nearest metal to any H on metal and, where electrons are trapped, the nearby metal or pair of metals whose spheres gain most s electrons in r²SCAN. Beside an H, those must also match the metals that hold the electrons in our DFT code. If that leaves no O or no metal, the most changed one is added, which is that within 4 Å whose 1s level the defect moves most, up or down. In, Ga and Zn count as bonded to O within 2.65, 2.35 and 2.5 Å, and to H within 2.45, 2.2 and 2.25, and H to O within 1.3.", "film's_making": "The film is modelled by 8 cubic, periodic and stoichiometric cells of 180 atoms, with no surface and no hydrogen of their own. A learned potential cooled each from a melt, at 10 K/ps from 1,900 to 700 K, at no pressure. r²SCAN relaxed the cells to zero pressure, though a cube keeps a shear stress of about 1 GPa, and aged them: it put a vacancy (neutral, and +2) or a proton at each O, or a hydride beside each metal atom, relaxed, undid that and relaxed again, and kept any form that was over 0.04 eV lower with no O–O or metal–metal bond. A wider search can still find lower ones. A sputtered or ALD film isn't made so, and its structure may differ.", "known_errors": "An initial-state shift can have the wrong sign beside a defect: in our first 450 or so defects, r²SCAN's hole added 0.4 to 1.0 eV at a hydroxyl, and took 0.3 to 1.0 eV from a metal with trapped electrons, 0.2 ± 0.1 from a hydride's metal and 0.1 ± 0.2 from an O beside a vacancy. Beside a charged defect that was alone, with no free carriers, the shifts would be roughly 0.2 eV higher for each positive charge and lower for each negative one, which can be 100% of them, and that isn't added. The few drawn atoms leave the zero of the shifts with a hole unsure by about 0.04 eV, or 8% of a shift of 0.5 eV. In five defects' cells, a cutoff of 600 eV or four k-points moved r²SCAN's shifts by at most 0.01 eV, or 2% of their mean size. Between gases, such shifts were within about 5% of those of PySCF with all electrons, though each metal had only two or three gases. No larger cell was tried, and no second code has repeated a film.", "lab_check": "Against hydroxyls' measured O 1s shifts in eight crystalline hydroxides and oxyhydroxides, r²SCAN's were 14% (0.16 eV) off on average, mostly too small, which passes our bar of 25%. LAK's and HSE06's were 12% off. In amorphous InGaZnO₄, ZnGa₂O₄ and ZnAl₂O₄, seven separations of O 1s from a metal's line, less the same in that metal's own oxide, were 92% (0.23 eV) off in r²SCAN, which misses that bar, though the sources themselves scatter by 0.1 to 0.3 eV. The shifts of metal–metal bonds in GaSe and InSe had the right sign and were 33% too small, but are too few for a test. No shift at a vacancy or a hydride was checked.", "series": "XPS shifts: oxygen vacancies in amorphous In–Ga oxide (In:Ga = 1:2)", "cell": {"name": "cell 1, site 135", "atoms_with_no_defect": "In24 Ga48 O108", "side_Å": 13.02, "film's_density_g/cm³": 5.82}, "charge": "+2", "metals_about_the_vacant_site_in_the_perfect_film": "InGa2", "atoms_within_4_Å_of_the_defect_or_described_below,_by_their_numbers_in_this_cell,_xyz_in_Å": "the vacant site: 0.00 0.00 0.00; O 142: 0.29 0.60 1.67; O 123: -0.82 -0.57 -1.84; Ga 51: 0.73 0.45 -1.93; In 18: 1.77 -0.72 0.94; Ga 41: -1.45 1.04 1.34; O 152: 2.06 0.60 -0.71; Ga 64: -0.81 -2.29 -0.98; O 134: 0.60 -2.60 0.23; O 101: -2.83 0.43 0.29; O 92: -2.00 -2.27 0.50; O 93: -1.11 2.79 1.09; O 104: 0.69 -1.62 2.82; Ga 43: -0.11 -0.07 3.41; O 116: 0.76 2.01 -2.88; O 73: -1.88 0.43 3.10; O 121: 3.07 -1.96 -0.42; O 158: 1.88 -0.54 -3.14; O 96: 0.69 -2.88 -2.30; Ga 67: -3.55 -1.29 0.67; In 7: -0.53 -3.28 1.96; O 172: 3.10 -0.02 2.39; In 16: -2.60 0.07 -2.95", "about_this_form": ["A wider search in r²SCAN has since found a lower form at this site and charge.", "The film doesn't go back once this defect is undone, so its changes include a lasting rearrangement."], "atoms": [{"line": "O 1s of atom 134", "is": "the most changed O within 4 Å", "neighbours_(and_how_many_O_each_metal_has)": "Ga at 1.88 Å (5 O), Ga at 2.02 Å (6 O), In at 2.17 Å (6 O), In at 2.33 Å (6 O)", "from_the_defect_Å": 2.68, "in_the_perfect_film": "Ga at 1.85 Å (5 O), Ga at 1.91 Å (6 O), In at 2.07 Å (6 O)", "moved_from_there_Å": 0.41, "initial-state_shift_in_r²SCAN_eV": 0.34, "of_which_the_change_from_the_perfect_film_eV": 0.88, "shift_with_the_hole_eV": {"r²SCAN": 0.26, "LAK": 0.25, "HSE06": 0.26}}, {"line": "Ga 2p of atom 43", "is": "the most changed metal within 4 Å", "neighbours": "O at 1.81, 1.84, 1.86 and 1.91 Å; nearest metal Ga at 2.71 Å", "from_the_defect_Å": 3.41, "in_the_perfect_film": "O at 1.81, 1.85, 1.86 and 1.88 Å; nearest metal Ga at 2.89 Å", "moved_from_there_Å": 0.34, "initial-state_shift_in_r²SCAN_eV": 0.39, "of_which_the_change_from_the_perfect_film_eV": 0.35, "shift_with_the_hole_eV": {"r²SCAN": 0.42, "LAK": 0.42, "HSE06": 0.44}}], "other_atoms_within_4_Å": {"columns": "the atom (and its neighbours), its distance from the defect in Å, its initial-state shift in r²SCAN, and the change in that from the perfect film, in eV", "rows": ["O 142 (InGa2, was In2Ga2) 1.80 0.03 0.31", "O 123 (InGa2, was InGa3) 2.09 1.08 0.50", "Ga 51 (4 O, was 5 O) 2.11 0.46 0.10", "In 18 (6 O) 2.12 0.15 0.10", "Ga 41 (4 O) 2.23 0.28 0.04", "O 152 (In2Ga, was In3Ga) 2.26 0.09 0.25", "Ga 64 (5 O) 2.61 0.44 0.15", "O 101 (Ga3) 2.88 0.86 0.24", "O 92 (InGa2) 3.06 0.06 -0.03", "O 93 (InGa2) 3.19 0.04 0.14", "O 104 (In2Ga2) 3.32 0.28 -0.14", "O 116 (In2Ga2) 3.59 0.42 0.20", "O 73 (Ga3) 3.65 0.48 0.02", "O 121 (In2Ga2) 3.66 0.19 0.06", "O 158 (In2Ga2) 3.70 0.53 0.27", "O 96 (InGa3) 3.75 0.29 0.37", "Ga 67 (4 O) 3.84 0.04 -0.06", "In 7 (6 O) 3.86 -0.19 0.00", "O 172 (In2Ga) 3.92 -0.17 0.28", "In 16 (5 O) 3.93 0.50 0.17"]}, "initial-state_shifts_in_r²SCAN_of_the_cell's_107_O": {"mean_change_from_the_perfect_film_of_the_14_within_4_Å_eV": 0.24, "greatest_eV": {"here": 1.08, "at_the_same_sites_in_the_perfect_film": 0.63}, "number_over_+0.8_eV": {"here": 3, "at_the_same_sites_in_the_perfect_film": 0}}, "rough_addition_to_the_shifts_beside_the_defect_if_it_were_alone,_with_no_background_or_free_carriers,_as_a_point_charge_in_the_film's_calculated_static_permittivity_eV": 0.4, "mean_seconds_for_one_hole_on_16_vCPUs,_with_the_last_two_starting_from_r²SCAN's_orbitals": {"the start in PBEsol": 314, "r²SCAN": 453, "LAK": 544, "HSE06": 3000}, "run_times": ["r²SCAN ground state, with core levels and field gradients, in VASP, 2 runs (179 to 180 atoms): 533 to 684 s each on 16 vCPUs (AMD EPYC).", "single points with a core hole in r²SCAN, then LAK, then HSE06, in VASP, 2 runs (179 atoms): 3,360 to 5,266 s each on 16 vCPUs (AMD EPYC, Intel Xeon).", "LAK ground state, with core levels and field gradients, in VASP (179 atoms): 1,046 s on 16 vCPUs (Intel Xeon).", "HSE06 ground state, with core levels and field gradients, in VASP (179 atoms): 2,405 s on 16 vCPUs (Intel Xeon)."]}